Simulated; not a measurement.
{"formula": "Pd2PtAu2", "space_group": "R-3m", "property": "relaxed structure and formation energy", "method": {"name": "r²SCAN", "program": "dft", "known_error": "On alloys and other crystals with few anions or none in our tests, it missed measured formation enthalpies by 0.05 eV per atom and volumes by 1.5% on average. Its competing phases and elements may have used any of our builds. Put on one zero, their energies agreed within 0.13 meV per atom in nine of ten, but about one magnetic run in fifty ended in another state."}, "notes": ["A learned potential took the relaxation's first steps, and DFT finished it. No distortion of lower symmetry was looked for, except any that an order of spins or orbitals brings, so the crystal may be unstable against one.", "The values with spin–orbit coupling rest on a further run, with no atom moved and the spins started along c. All the others leave it out.", "The hull is built from a list of measured and predicted phases of these elements, in the same method. Most of those were relaxed by a learned potential and then loosely by DFT, which in a few left the potential's cell as it was.", "In our tests the cohesive energies of 22 transition metals missed by 0.4 eV per atom on average, and a compound carries its elements' errors in proportion.", "The states at the Fermi level are averaged over about 0.1 eV.", "The formation energy is relative to fcc Pd (ferromagnetic in r²SCAN, unlike the real metal; the moments lower that metal by about 10 meV per Pd atom), fcc Pt and fcc Au.", "Our list of phases has no other structure of this formula, so none was compared.", "The magnetic orders were compared without spin–orbit coupling, which is strong on Pt, and can change which is lowest."], "caution": "Some of these results are doubtful; see the notes after them.", "values": {"formation_energy_eV_per_atom": -0.034, "energy_above_hull_meV_per_atom": 55, "cohesive_energy_eV_per_atom": 4.18, "band_gap_eV": 0.0, "states_at_fermi_level_per_eV_per_atom": 0.83, "unenhanced_sommerfeld_coefficient_mJ_per_K2_per_mol_of_atoms": 1.96, "density_g_per_cm3": 16.62, "volume_Å3_per_atom": 16.02, "magnetic_order": "antiferromagnetic", "kind_of_order_is_decided_in_this_method": false, "net_moment_μB_per_formula_unit": 0.0, "formation_energy_with_spin_orbit_eV_per_atom": -0.043, "band_gap_with_spin_orbit_eV": 0.0, "states_at_fermi_level_with_spin_orbit_per_eV_per_atom": 1.08, "dimensions_of_bonding": 3, "is_polar": false, "nearest_neighbours_Å": {"Pd–Pt": 2.77, "Au–Au": 2.82}, "neighbours": {"Pd": "3 Pt at 2.77 Å, 6 Pd at 2.82 Å and 3 Au at 2.84 Å [cuboctahedron]", "Pt": "6 Pd at 2.77 Å and 6 Pt at 2.82 Å [cuboctahedron]", "Au": "9 Au (6 at 2.82 and 3 at 2.97 Å) and 3 Pd at 2.84 Å [cuboctahedron]"}, "lowest_mixture_of_other_formulas": [{"formula": "PdAu", "space_group": "I4_1/amd", "share_of_atoms": 0.8, "formation_energy_eV_per_atom": -0.111, "structure_is_from": "our own calculations"}, {"formula": "Pt", "share_of_atoms": 0.2}], "energy_above_that_mixture_meV_per_atom": 55}, "structure": {"cell": {"a": 2.823, "c": 34.812}, "sites": [["Pd", "6c", 0, 0, 0.3977], ["Pt", "3a", 0, 0, 0], ["Au", "6c", 0, 0, 0.2023]], "relaxed_in": "r²SCAN", "before_relaxation": {"source": "a calculated one from the Alexandria database", "space_group": "R-3m", "cell": {"a": 2.845, "c": 35.207}, "sites": [["Pd", "6c", 0, 0, 0.3976], ["Pt", "3a", 0, 0, 0], ["Au", "6c", 0, 0, 0.2022]]}}, "notes_on_the_results": {"notes": ["The magnetic order is undecided, since the lowest states are too close to rank with confidence. DFT often gives a metal weak moments that the real one lacks, so this one's may not be real.", "Spin–orbit coupling's change in the states at the Fermi level is so large that it may come from a sharp peak in the density of states, and is then unreliable.", "Spin–orbit coupling takes its largest spin moment from 0.34 to 0.14 μB."]}, "run_times": {"relaxation_and_ground_state": ["The learned potential PET-MAD, first guess at the structure, which DFT may not use (5 atoms): 12 s on 4 vCPUs (AMD EPYC).", "r²SCAN single point, 10 runs: from 7 s (5 atoms, 400 k-points, light settings) to 35 s (5 atoms, 1,323 k-points, spin-polarised) on 4 vCPUs (AMD EPYC), summing to 2.8 min.", "r²SCAN single point (10 atoms, 676 k-points, spin-polarised): 15 s on 16 vCPUs (AMD EPYC).", "r²SCAN relaxation, 5 runs (spin-polarised): from 11 s (5 atoms, 675 k-points, 6 steps) to 24 s (10 atoms, 676 k-points, 5 steps) on 16 vCPUs, summing to 88 s.", "r²SCAN single point, 4 runs (10 atoms, spin-polarised, light settings): from 26 s to 32 s (both of those: 200 k-points) on 16 vCPUs (AMD EPYC), summing to 1.9 min.", "r²SCAN single point with band energies (10 atoms, 676 k-points, bands at 151 k-points, spin-polarised): 22 s on 16 vCPUs (AMD EPYC).", "r²SCAN single point with density of states (10 atoms, 100 k-points, 800-point k-mesh for the density of states, spin-polarised): 9 s on 16 vCPUs (AMD EPYC).", "r²SCAN+SOC single point with density of states (10 atoms, 100 k-points, 800-point k-mesh for the density of states): 32 s on 16 vCPUs (AMD EPYC).", "Together these used 87 vCPU-minutes."]}}